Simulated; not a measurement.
{"formula": "AgMn(SeO4)2", "space_group": "P-1", "property": "electric field gradients and quadrupole couplings", "method": {"name": "r²SCAN", "program": "dft", "known_error": "In our tests on 74 crystals, none a known magnet or with a U, 83 quadrupole couplings lay typically 10% from the measured ones, but small ones can be far off, and in four salts with nearly degenerate d orbitals Fe's Mössbauer splittings were mostly 1.6 to 3 times too large."}, "notes": ["The gradients are for atoms at rest. Vzz is the tensor's principal value of largest size. A coupling is the size of eQVzz/h, for the isotope's tabulated quadrupole moment Q (Stone, IAEA, INDC(NDS)-0833, 2021). A site's number counts its element's sites in the structure's order.", "The gradients are those of the magnetic state, whose order, uneven filling of the orbitals or slight distortion can give a site a gradient or an asymmetry that the structure's symmetry forbids. Where it makes a site's atoms differ, the largest is given. An NQR line leaves out the hyperfine field of that order, which would split it.", "The remaining notes are on the crystal's structure and ground state.", "r²SCAN can choose the wrong magnetic order, or give one to a crystal that really has none."], "caution": "The crystal's structure or ground state is in some doubt; see the notes after the results.", "structure": {"cell": {"a": 4.806, "b": 4.879, "c": 7.811, "alpha": 75.79, "beta": 73.01, "gamma": 62.22}, "sites": [["Ag", "1a", 0, 0, 0], ["Mn", "1h", 0.5, 0.5, 0.5], ["Se", "2i", 0.2299, 0.2437, 0.2639], ["O", "2i", 0.1191, 0.4701, 0.6538], ["O", "2i", 0.2207, 0.9021, 0.3282], ["O", "2i", 0.3061, 0.3191, 0.0458], ["O", "2i", 0.4782, 0.7564, 0.6601]], "relaxed_in": "r²SCAN", "starting_structure": "a calculated one from the Alexandria database"}, "values": {"sites": {"Ag": {"Vzz_1e21_V_per_m2": 4.25, "asymmetry": 0.53}, "Mn": {"Vzz_1e21_V_per_m2": -4.94, "asymmetry": 0.13, "Vzz_axis": "at 78° to its shortest bond (to O)", "isotope": "55Mn", "quadrupole_coupling_size_MHz": 39.4, "highest_NQR_line_MHz": 11.8}, "Se": {"Vzz_1e21_V_per_m2": -7.35, "asymmetry": 0.63}, "O1": {"Vzz_1e21_V_per_m2": 16.9, "asymmetry": 0.41, "isotope": "17O", "quadrupole_coupling_size_MHz": 10.5, "highest_NQR_line_MHz": 3.04}, "O2": {"Vzz_1e21_V_per_m2": 17.8, "asymmetry": 0.23, "isotope": "17O", "quadrupole_coupling_size_MHz": 11.0, "highest_NQR_line_MHz": 3.27}, "O3": {"Vzz_1e21_V_per_m2": 17.3, "asymmetry": 0.05, "isotope": "17O", "quadrupole_coupling_size_MHz": 10.7, "highest_NQR_line_MHz": 3.21}, "O4": {"Vzz_1e21_V_per_m2": 16.8, "asymmetry": 0.43, "isotope": "17O", "quadrupole_coupling_size_MHz": 10.4, "highest_NQR_line_MHz": 3.02}}}, "ground_state": {"method": "r²SCAN", "program": "dft", "energy_above_hull_meV_per_atom": 94, "magnetic_order": "antiferromagnetic"}, "notes_on_the_results": {"notes": ["By Löwdin's projections, Mn's d orbitals hold 4.99 electrons, and dxy + dx²−y² − (dxz + dyz)/2 − dz² is −0.43, with z along the axis of Vzz. These counts move charge from anions to cations, so they compare only between sites with like neighbours, and to about 0.03 electron. A positive imbalance makes Vzz more positive, but uneven p orbitals, which aren't counted, often outweigh it.", "The remaining notes are on the crystal's structure and ground state.", "The crystal's relaxation began in space group R-3 with 12 atoms in the primitive cell, and didn't keep that symmetry.", "Without a U, the gap in r²SCAN of a compound with moments on an open d shell can be several times too narrow."]}, "run_times": {"this_property": ["r²SCAN single point with electric field gradients (24 atoms, 128 k-points, spin-polarised): 24 s on 16 vCPUs (AMD EPYC).", "r²SCAN single point (24 atoms, 128 k-points, spin-polarised): 56 s on 16 vCPUs (Intel Xeon).", "Together these used 21 vCPU-minutes."]}}